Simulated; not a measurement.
{"formula": "LiGeBO4", "space_group": "I-4", "property": "point defect", "of": {"defect": "Be on B's site"}, "method": {"name": "r²SCAN supercell at one k-point, searched from several starting structures in PBEsol, corrected for its size, and set against HSE06's band edges", "program": "VASP 6.6.1, with our DFT code for the band edges and the permittivity, and pydefect 0.10.1 for the correction", "known_error": "Twenty-four acceptors' levels were 0.26 eV from measured ones on average, and mostly too deep; formation energies were 0.5 eV off for Schottky and Frenkel pairs, nearly all in halides, and a like calculation of neutral oxygen vacancies was 0.8 eV off."}, "notes": ["Charges from +1 to −1 were calculated, in a supercell of 91 atoms whose images lie 10.1 Å apart. There, at one mean-value k-point, away from Γ, VASP relaxed ten defect structures with PBEsol, and then, with r²SCAN, the best at each charge that the defect held. A relaxation stops, often at its first step in the second functional, once it is predicted to gain under 4 meV more in the first or 8 meV in the second, and that gain is counted. One that runs out of steps may have up to 50 meV left. The size correction (after Kumagai and Oba) uses a static permittivity of 6.0 to 6.9 by axis.", "Each charge's spin was chosen at a k-point that splits degenerate levels, and in PBEsol unless another came close there, so a higher one may be the true one. Only the nearest neighbours are listed, so longer bonds may be left out. HSE06 often makes so wide a gap too narrow, by a few tenths of an eV or, in the widest, by over 2 eV, so levels may lie further from one edge or both than is given, and one just inside the true gap may be missed. The edges' error also passes into the formation energies of charged states, and of those with a shallow or localised carrier.", "The remaining notes are on the crystal's structure and ground state.", "The gap in r²SCAN is typically 20 to 30% too narrow, by our tests."], "caution": "Some of these results are doubtful; see the notes after them.", "structure": {"cell": {"a": 4.496, "c": 6.909}, "sites": [["Li", "2a", 0, 0, 0], ["Ge", "2b", 0, 0, 0.5], ["B", "2c", 0, 0.5, 0.25], ["O", "8g", 0.1706, 0.287, 0.3679]], "relaxed_in": "r²SCAN", "starting_structure": "a measured one from the Crystallography Open Database"}, "values": {"host_band_gap_eV": 6.79, "stable_charges": [0, -1], "further_charges_may_be_stable": true, "transition_levels": [{"charges": "0/-1", "above_valence_band_eV": 1.7, "below_conduction_band_eV": 5.09}], "formation_energy_with_fermi_level_at_valence_band_top_eV": {"0": 2.43, "-1": 4.13}, "formation_energy_with_fermi_level_in_mid_gap_eV": 0.74, "growth_for_these_energies": {"favours_the_defect": "most", "chemical_potentials_from_elements_at_0_K_eV": {"Be": -4.9, "B": -4.96}, "in_equilibrium_with": ["O₂ gas at 1000 K and 1 bar", "solid GeO₂ from the Materials Project", "solid Be₂GeO₄ from the Materials Project", "solid Li₂BeGeO₄ from our own calculations"]}, "unpaired_electrons": {"0": 1, "-1": 0}, "capture_of_a_carrier": {"charge_before": 0, "captures": "electron", "zero_phonon_line_eV": 5.09, "relaxation_energy_eV": 1.34, "mean_phonon_energy_meV": 79, "huang_rhys_factor": 17.0, "classical_barrier_to_nonradiative_capture_eV": 2.62, "emission_peak_if_radiative_eV": 3.75, "emission_width_at_300_K_eV": 0.8}}, "ground_state": {"method": "r²SCAN", "program": "our DFT code", "energy_above_hull_meV_per_atom": 0, "magnetic_order": "none"}, "notes_on_the_results": {"notes": ["Aligned by the mean electrostatic potential, HSE06's valence-band top lies 0.88 eV below r²SCAN's, and its conduction-band bottom 0.38 eV above r²SCAN's, whose gap is 5.52 eV with the supercell's settings. Unless it is said below, a deep level stays put while those edges move, so its depth changes by that edge's shift.", "At a charge of −1, it has 4 O at 1.60 Å, where B had 4 O at 1.47 Å. At a charge of 0, with one unpaired electron and 87% of the atoms' spin on two O, it has 4 O at 1.56 to 1.62 Å, where B had 4 O at 1.47 Å. At a charge of +1, with two unpaired electrons and 84% of the atoms' spin on four O, it has 4 O at 1.57 Å, where B had 4 O at 1.47 Å.", "At a charge of 0 the defect can capture an electron from the conduction-band bottom, which frees 5.09 eV. The atoms then move, by 2.2 amu^½ Å in mass-weighted distance, and give 1.34 eV to phonons, so the emission peaks at 3.75 eV. Of that relaxation, 0.38 eV is the correction for the cell's size, mostly for the ions' polarisation beyond it. The motion and its forces are only those within the cell. By the forces that set off that motion, the phonons' mean energy is 79 meV, and so the Huang–Rhys factor is 17. That makes the band 0.76 eV wide at half its height in the cold, and 0.80 eV at 300 K. The two states' parabolas cross 2.6 eV up, which is the classical barrier to capture without light. Any error in HSE06's gap passes into these energies. Stiff modes rule the phonons' mean energy, so the Huang–Rhys factor is a lower bound. The electron is taken from its band's edge, though by this method it first traps itself in this crystal, by 0.52 eV, which would lower the zero-phonon line by as much. In our tests in GaN, this method's emission peaks were 0.15 to 0.9 eV too low.", "At a charge of +1, but for the move of the valence-band top to HSE06's, holes are bound hardly more deeply than in the perfect crystal, if at all, and may lie on the host. So that charge isn't counted. Whether a charge more positive than 0 is stable isn't known, since that turns on an energy that this method can't give.", "These numbers aren't settled, and are only for information. With the Fermi level at the valence-band top, the formation energy came out at 1.60 eV at a charge of +1. Counted from the valence-band top, the runs put the level (+1/0) at 0.83 eV.", "O₂ is taken as no richer than at 1000 K and 1 bar, and all else is at 0 K. With the Fermi level less than 2.66 eV below the conduction-band bottom its energy is below zero, so it would form until it had pushed the Fermi level back."]}, "run_times": {"this_property": ["Our DFT code, r²SCAN single point (7 atoms, 5×5×5 k-mesh): 3 s on 4 vCPUs (AMD EPYC 9R45).", "Our DFT code, HSE06 single point with band energies (7 atoms, 75 k-points, bands at 3 k-points): 15 s on 16 vCPUs (AMD EPYC).", "Our DFT code, r²SCAN single point with band energies (7 atoms, 245 k-points, bands at 4 k-points): 6 s on 4 vCPUs (AMD EPYC).", "Our DFT code, r²SCAN DFPT Γ-point phonons, permittivity and Born charges with their ground state (7 atoms, 5×5×5 k-mesh, further k-points of its own for the field's response): 13 s on 4 vCPUs (AMD EPYC 9R45).", "pydefect, finite-size charge corrections, 11 runs: 2 s each on 4 vCPUs (Intel Xeon), summing to 22 s.", "Its runs, timed or not, include those on the perfect crystal, and any on an element, but not those behind its hull of competing phases."]}}